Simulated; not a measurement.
{"formula": "Y3Ga12Al", "space_group": "P4/mmm", "property": "orbital make-up of the electronic states", "method": {"name": "r²SCAN, with Löwdin's projections of the states", "program": "our DFT code", "known_error": "In our tests on 61 crystals, our DFT code and VASP agreed within 0.05 eV on a centre and 1 point on a share nine times in ten, but another choice of orbitals often changes a share by 10 to 60% of itself, and typically moves a centre by 0.1 eV, or by 0.3 for an early metal's d and 0.7 for a metal's p."}, "notes": ["Our DFT code projects the states on free atoms' orbitals, made orthogonal by Löwdin's method, and our own script averages over energy, so counts and shares are approximate.", "A shell's centre is the mean energy of the middle 80% of its filled states, over all its element's atoms, and its marks are the means around their 10% and 90% points. Its count includes its share of the bonds, so a formally empty shell has one too.", "Energies are from the Fermi level, and states are counted down to −17 eV. A shell may have gaps between its marks, so its centre is a mean and needn't be a level. Weight in a distant band can pull a mark far out, and the centre too.", "Densities of states are of both spins, and are converged to about 5%, except beside narrow peaks and in dips. Those at the Fermi level are averaged over about 0.1 eV, so beside a steep edge they take in its tail.", "The rest of the states lies in shells that aren't named, such as most elements' outer s, or in no orbital, as between the atoms. Most metals' empty p shells aren't projected on, so their neighbours' counts and shares take in part of that weight.", "The d shell of Y is wide enough to take in part of the neighbours' states, so its weight in the filled states and at the Fermi level can be too high."], "structure": {"cell": {"a": 4.239, "c": 16.687}, "sites": [["Y", "1a", 0, 0, 0], ["Y", "2g", 0, 0, 0.2599], ["Ga", "1c", 0.5, 0.5, 0], ["Ga", "1d", 0.5, 0.5, 0.5], ["Ga", "2h", 0.5, 0.5, 0.2421], ["Ga", "4i", 0, 0.5, 0.1291], ["Ga", "4i", 0, 0.5, 0.3916], ["Al", "1b", 0, 0, 0.5]], "relaxed_in": "r²SCAN", "starting_structure": "a calculated one from the Alexandria database"}, "values": {"filled_shells": {"Y 4d": {"electrons_per_atom": 2.4, "centre_eV": -2.72, "lower_mark_eV": -6.8, "upper_mark_eV": -0.6}, "Ga 4s": {"electrons_per_atom": 1.1, "centre_eV": -5.94, "lower_mark_eV": -9.7, "upper_mark_eV": -1.7}, "Ga 4p": {"electrons_per_atom": 1.9, "centre_eV": -3.62, "lower_mark_eV": -8.5, "upper_mark_eV": -0.8}, "Al 3p": {"electrons_per_atom": 1.8, "centre_eV": -5.47, "lower_mark_eV": -10.0, "upper_mark_eV": -1.4}}, "states_at_the_fermi_level_per_eV_per_atom": 0.33, "mean_states_per_eV_per_atom_in_ranges_from_the_fermi_level": {"−1.5 to 0 eV": 0.39, "−0.3 to 0 eV": 0.32, "0 to 0.3 eV": 0.36, "0 to 1.5 eV": 0.42}, "shares_at_the_fermi_level_percent": {"Ga 4p": 50, "Y 4d": 22, "Ga 4s": 21, "Al 3p": 2, "the rest": 5}, "states_at_the_fermi_level_per_eV_per_atom_of_its_element": {"Y 4d": 0.38, "Ga 4s": 0.092, "Ga 4p": 0.22, "Al 3p": 0.13}}, "ground_state": {"method": "r²SCAN", "program": "our DFT code", "energy_above_hull_meV_per_atom": 85, "magnetic_order": "none"}, "notes_on_the_results": {"notes": ["Within 1.5 eV of the Fermi level the density of states, per eV and atom and averaged over about 0.1 eV, is highest (0.51) at −1.45 eV. Within 1.5 eV of the Fermi level it is lowest (0.28) at −0.55 eV."]}, "run_times": {"this_property": ["Our DFT code, r²SCAN single point with density of states (16 atoms, 243 k-points, 1,024-point k-mesh for the density of states): 30 s on 16 vCPUs (AMD EPYC)."]}}